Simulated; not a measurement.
{"material": "CoSi on diamond(001)", "family": "contacts to diamond", "design": {"semiconductor": "diamond", "face": "(001)", "contact": "CoSi", "termination": null}, "name": "CoSi on diamond(001)", "semiconductor": "diamond", "semiconductor_face": "(001)", "contact": "CoSi", "contact_structure": "FeSi type", "contact_space_group": "P2_13", "spin": "none, so any magnetic order is left out", "terminating_element": null, "segregated_element": null, "method": "Periodic cells of alternating semiconductor and contact, each with two interfaces and its own orientation of the contact, which takes the strain. The learned potential PET-MAD chose each cell's endings and arrangement. Our DFT code then relaxed all but the semiconductor's middle in r²SCAN (PAW, 480 eV). A barrier joins r²SCAN's Fermi level to the bulk's HSE06 band edges through the electrostatic potential in that middle, with spin–orbit coupling in the valence edge. It and the interface energy are means of the cell's two interfaces. The interface energy is against the bulk semiconductor and the strained contact, whose strain energy is the learned potential's, at the chemical potentials given, which are in the middle of any range that is left free, and against the pure element for any added atoms. That with no reservoir has each cell at the potentials that favour it least, of those that the two crystals allow. A relaxation has settled once its forces are under 0.12 eV/Å and the next step promises under 0.03 eV, or once they are under 0.35 eV/Å and two steps have gained under 0.03 eV.", "check_against_measurements": {"summary": "This method failed its comparison with measurements on such contacts. Against published hole barriers of 38 contacts on bare or terminated diamond, it was 0.62 eV off (root mean square), and 0.31 eV too high on average. The difference between two contacts or terminations was 0.66 eV off, which ties with the 0.67 eV of predicting none. Compounds and interface energies are unchecked. That comparison came before terminated faces were made to keep their order, and a rerun of most of those cases was no better. The calculated gap is 5.30 eV, against a measured 5.47 (as quoted by Baumann and Nemanich, Journal of Applied Physics 83, 2072, 1998). So these values are this method's, and aren't known to be a real contact's.", "properties": {}}, "notes": ["with one cell, the barrier is that of the arrangement found, and another search could give a different one", "every interface is clean and at 0 K; the search lets the outer 3 to 4 Å of each crystal mix, which for a reactive metal can take up most or all of the contact, as that may be only 11 Å thick", "the search is short and can miss the lowest arrangement, and the barriers have no image lowering or band bending", "the k-mesh is shifted to leave out the zone's centre, so states at a band's very edge aren't sampled; a negative barrier means that the Fermi level lies in the band, and its size is rough", "VASP supplied the band edges' small steps from the k-mesh to the true extrema, and the spin–orbit shift"], "caution": "Some of these results are doubtful; see the notes after them.", "electron_barrier_eV": 4.63, "hole_barrier_eV": 0.66, "hse06_band_gap_eV": 5.3, "interface_energy_J_per_m2": 4.09, "interface_energy_with_no_reservoir_J_per_m2": 4.43, "values_are": "means over the cells", "cells_without_a_result": 0, "barrier_standard_error_eV": 0.18, "barrier_standard_error_is": "from the difference between a cell's two interfaces", "chemical_potentials_against_the_elements_eV": {"C": 0.0, "Co": -0.49, "Si": -0.49}, "cells": [{"contact_face": "(110)", "contact_strains_percent": [5.5, -0.5], "area_angstrom2": 57.1, "formula": "C198Co33Si38", "electron_barrier_eV": 4.63, "hole_barrier_eV": 0.66, "interface_energy_J_per_m2": 4.09, "rough_electron_barriers_at_the_semiconductors_upper_and_lower_faces_from_the_field_in_its_middle_eV": [4.82, 4.45], "k_mesh": [4, 4, 1], "largest_force_eV_per_angstrom": 0.209, "relaxation_settled": true, "thickest_mixed_layer_angstrom": 0.0, "contact_atoms": 71, "contact_atoms_over_3.6_angstrom_from_the_semiconductors": 48, "structure_from_the_learned_potential": {"lattice_angstrom": [[-7.553, 0.0, 0.0], [-2.518, -7.553, 0.0], [1.217, 1.892, 34.228]], "species": ["Si", "Si", "Si", "Si", "Co", "Co", "Co", "Co", "Co", "Co", "Co", "Si", "Si", "Si", "Si", "Si", "Si", "C", "C", "C", "C", "C", "C", "C", "C", "C", "C", "C", "C", "C", "C", "C", "C", "C", "C", "C", "C", "C", "C", "C", "C", "C", "C", "C", "C", "C", "C", "C", "C", "C", "C", "C", "C", "C", "C", "C", "C", "C", "C", "C", "C", "C", "C", "C", "C", "C", "C", "C", "C", "C", "C", "C", "C", "C", "C", "C", "C", "C", "C", "C", "C", "C", "C", "C", "C", "C", "C", "C", "C", "C", "C", "C", "C", "C", "C", "C", "C", "C", "C", "C", "C", "C", "C", "C", "C", "C", "C", "C", "C", "C", "C", "C", "C", "C", "C", "C", "C", "C", "C", "C", "C", "C", "C", "C", "C", "C", "C", "C", "C", "C", "C", "C", "C", "C", "C", "C", "C", "C", "C", "C", "C", "C", "C", "C", "C", "C", "C", "C", "C", "C", "C", "C", "C", "C", "C", "C", "C", "C", "C", "C", "C", "C", "C", "C", "C", "C", "C", "C", "C", "C", "C", "C", "C", "C", "C", "C", "C", "C", "C", "C", "C", "C", "C", "C", "C", "C", "C", "C", "C", "C", "C", "C", "C", "C", "C", "C", "C", "C", "C", "C", "C", "C", "C", "C", "C", "C", "C", "C", "C", "C", "C", "C", "C", "C", "C", "Si", "Si", "Co", "Co", "Si", "Si", "Si", "Si", "Si", "Co", "Co", "Si", "Co", "Co", "Co", "Co", "Si", "Si", "Co", "Co", "Si", "Si", "Si", "Si", "Si", "Si", "Co", "Co", "Co", "Co", "Co", "Co", "Si", "Si", "Co", "Co", "Si", "Si", "Si", "Si", "Si", "Si", "Co", "Co", "Co", "Co", "Co", "Co", "Si", "Si", "Co", "Co", "Si", "Si"], "cartesian_positions_angstrom": [[-4.504, -4.604, -13.856], [-7.034, -0.85, -13.8], [-2.099, -1.488, -13.452], [-7.072, -5.216, -13.266], [-6.288, -3.028, -13.151], [-3.759, -6.97, -13.14], [-6.306, -7.37, -12.856], [-1.286, -3.526, -12.841], [-8.774, -6.648, -12.761], [-3.769, -2.819, -12.776], [-5.121, -5.036, -11.722], [-4.975, -7.324, -11.153], [-7.54, -2.907, -11.139], [-5.103, -2.722, -11.128], [-2.534, -7.156, -11.103], [-2.498, -2.909, -11.034], [-7.558, -7.198, -11.027], [-7.556, -1.257, -9.938], [-2.498, -1.284, -9.908], [-5.05, -1.242, -9.893], [-5.034, -5.871, -9.709], [-5.047, -4.197, -9.715], [-7.548, -4.201, -9.697], [-2.524, -5.865, -9.69], [-7.542, -5.865, -9.683], [-2.521, -4.213, -9.68], [-6.304, -1.256, -9.005], [-1.253, -1.269, -9.009], [-3.772, -1.259, -9.006], [-6.294, -6.182, -8.85], [-3.772, -6.179, -8.848], [-6.3, -3.892, -8.858], [-3.78, -3.891, -8.853], [-8.81, -3.9, -8.84], [-8.81, -6.186, -8.846], [-3.78, -2.537, -8.065], [-1.253, -2.548, -8.062], [-3.771, -7.539, -8.068], [-8.813, -7.534, -8.058], [-6.285, -7.535, -8.065], [-6.297, -2.54, -8.066], [-6.29, -5.033, -7.871], [-3.783, -5.034, -7.869], [-8.811, -5.046, -7.863], [-2.517, -2.52, -7.159], [-5.039, -2.522, -7.157], [-2.512, -0.0, -7.156], [-7.552, -2.526, -7.151], [-2.516, -7.552, -7.151], [-7.547, -7.549, -7.153], [-2.522, -5.029, -7.023], [-7.551, -5.037, -7.023], [-5.035, -5.037, -7.027], [-2.517, -1.261, -6.261], [-7.548, -1.262, -6.26], [-5.037, -1.261, -6.261], [-5.034, -6.312, -6.205], [-2.521, -3.753, -6.203], [-2.511, -6.31, -6.207], [-7.547, -3.764, -6.199], [-7.545, -6.311, -6.2], [-5.034, -3.761, -6.203], [-1.255, -1.257, -5.362], [-3.777, -1.262, -5.36], [-6.294, -1.264, -5.358], [-1.258, -3.759, -5.325], [-8.807, -6.311, -5.322], [-6.288, -6.315, -5.322], [-3.777, -3.758, -5.323], [-3.772, -6.313, -5.332], [-6.291, -3.762, -5.323], [-1.257, -0.004, -4.448], [-3.779, -2.513, -4.447], [-1.259, -2.508, -4.447], [-8.811, -5.035, -4.442], [-8.812, -7.564, -4.449], [-3.777, -5.038, -4.449], [-6.291, -2.515, -4.448], [-3.778, -0.01, -4.448], [-6.295, -5.038, -4.445], [-2.518, -5.036, -3.561], [-2.518, -2.518, -3.561], [-7.553, -5.036, -3.561], [-7.553, -2.518, -3.561], [-7.553, 0.0, -3.561], [-5.036, -5.036, -3.561], [-5.036, -2.518, -3.561], [-5.036, 0.0, -3.561], [-2.518, 0.0, -3.561], [-2.518, -3.777, -2.67], [-2.518, -1.259, -2.67], [-7.553, -3.777, -2.67], [-7.553, -1.259, -2.67], [-2.518, -6.294, -2.67], [-5.036, -3.777, -2.67], [-5.036, -1.259, -2.67], [-7.553, -6.294, -2.67], [-5.036, -6.294, -2.67], [-8.812, -6.294, -1.78], [-1.259, -3.777, -1.78], [-6.294, -6.294, -1.78], [-6.294, -3.777, -1.78], [-6.294, -1.259, -1.78], [-3.777, -6.294, -1.78], [-3.777, -3.777, -1.78], [-3.777, -1.259, -1.78], [-1.259, -1.259, -1.78], [-8.812, -5.036, -0.89], [-1.259, -2.518, -0.89], [-6.294, -5.036, -0.89], [-6.294, -2.518, -0.89], [-6.294, 0.0, -0.89], [-3.777, -5.036, -0.89], [-3.777, -2.518, -0.89], [-3.777, 0.0, -0.89], [-1.259, 0.0, -0.89], [-7.553, -7.553, 0.0], [-7.553, -5.036, 0.0], [-5.036, -7.553, 0.0], [-5.036, -5.036, 0.0], [-5.036, -2.518, 0.0], [-2.518, -7.553, 0.0], [-2.518, -5.036, 0.0], [-2.518, -2.518, 0.0], [-7.553, -2.518, 0.0], [-7.553, -6.294, 0.89], [-7.553, -3.777, 0.89], [-5.036, -6.294, 0.89], [-5.036, -3.777, 0.89], [-5.036, -1.259, 0.89], [-2.518, -6.294, 0.89], [-2.518, -3.777, 0.89], [-2.518, -1.259, 0.89], [-7.553, -1.259, 0.89], [-3.777, -1.259, 1.78], [-6.294, -6.294, 1.78], [-1.259, -1.259, 1.78], [-3.777, -6.294, 1.78], [-3.777, -3.777, 1.78], [-6.294, -1.259, 1.78], [-8.812, -6.294, 1.78], [-8.812, -3.777, 1.78], [-6.294, -3.777, 1.78], [-6.294, -7.553, 2.67], [-6.294, -5.036, 2.67], [-3.777, -7.553, 2.67], [-3.777, -5.036, 2.67], [-3.777, -2.518, 2.67], [-8.812, -7.553, 2.67], [-8.812, -5.036, 2.67], [-1.259, -2.518, 2.67], [-6.294, -2.518, 2.67], [-2.518, -2.518, 3.561], [-2.518, 0.0, 3.561], [-7.553, -2.518, 3.561], [-2.518, -7.553, 3.561], [-2.518, -5.036, 3.561], [-5.036, -2.518, 3.561], [-7.553, -7.553, 3.561], [-7.553, -5.036, 3.561], [-5.036, -5.036, 3.561], [-5.044, -3.761, 4.438], [-7.558, -3.761, 4.438], [-7.556, -6.311, 4.431], [-2.522, -3.756, 4.431], [-2.522, -6.312, 4.435], [-5.039, -6.31, 4.431], [-7.555, -1.26, 4.477], [-2.523, -1.261, 4.47], [-5.036, -1.26, 4.476], [-1.265, -3.758, 5.31], [-6.3, -3.766, 5.317], [-3.782, -3.749, 5.311], [-8.813, -6.311, 5.308], [-6.295, -6.313, 5.31], [-3.786, -6.308, 5.313], [-6.3, -1.261, 5.379], [-1.264, -1.255, 5.38], [-3.775, -1.259, 5.382], [-8.811, -5.032, 6.13], [-6.294, -5.04, 6.14], [-3.781, -5.03, 6.132], [-6.299, -2.525, 6.273], [-3.779, -2.518, 6.283], [-8.824, -7.55, 6.27], [-1.262, -2.521, 6.274], [-6.286, -7.548, 6.276], [-1.263, 0.004, 6.28], [-2.519, -5.033, 6.962], [-5.036, -5.036, 6.981], [-7.553, -5.032, 6.98], [-7.557, -7.53, 7.157], [-2.513, -2.525, 7.179], [-5.057, -2.538, 7.184], [-5.021, -7.528, 7.202], [-2.537, -7.529, 7.203], [-7.547, -2.545, 7.202], [-2.522, -3.874, 7.915], [-7.568, -6.193, 7.922], [-2.526, -6.17, 7.975], [-5.05, -3.886, 7.971], [-5.019, -6.19, 7.982], [-7.552, -3.898, 8.009], [-5.031, -1.251, 8.112], [-2.518, -1.25, 8.17], [-7.553, -1.272, 8.175], [-3.771, -4.136, 8.734], [-6.31, -5.915, 8.736], [-3.76, -5.765, 8.779], [-8.833, -4.225, 8.765], [-8.815, -5.863, 8.782], [-6.288, -4.32, 8.837], [-6.273, -1.135, 8.98], [-3.797, -1.279, 9.034], [-1.263, -1.342, 9.066], [-6.55, -7.199, 10.116], [-1.537, -2.995, 10.15], [-3.847, -3.009, 10.374], [-8.847, -7.0, 10.372], [-3.598, -5.415, 10.644], [-5.985, -1.673, 10.731], [-5.903, -4.112, 10.76], [-0.875, -0.46, 10.796], [-8.3, -5.279, 11.723], [-5.068, -6.826, 11.779], [-7.582, -3.034, 11.798], [-3.265, -1.465, 11.841], [-2.53, -3.74, 12.368], [-7.574, -7.508, 12.418], [-2.552, -6.508, 12.547], [-5.044, -2.728, 12.615], [-6.754, -1.245, 13.191], [-4.24, -5.027, 13.187], [-6.493, -5.023, 13.204], [-1.448, -1.255, 13.23], [-8.351, -3.492, 13.841], [-5.829, -7.241, 13.85], [-8.334, -6.307, 14.164], [-3.28, -2.555, 14.18], [-3.287, -7.17, 14.719], [-5.81, -3.396, 14.731], [-2.546, -4.922, 14.755], [-5.061, -1.153, 14.775], [-5.077, -5.57, 15.392], [-7.594, -1.799, 15.397], [-7.567, -4.652, 15.615], [-2.528, -0.877, 15.611], [-6.752, -6.943, 16.265], [-1.711, -3.165, 16.273], [-9.022, -6.921, 16.275], [-3.982, -3.15, 16.288], [-5.822, -1.608, 16.868], [-3.302, -5.386, 16.853], [-5.801, -4.412, 17.212], [-0.766, -0.647, 17.206], [-8.314, -5.284, 17.834], [-3.291, -1.508, 17.82], [-7.579, -3.042, 17.789], [-5.068, -6.824, 17.777], [-2.548, -3.712, 18.465], [-7.602, -7.48, 18.457], [-5.038, -2.744, 18.708], [-2.526, -6.529, 18.672], [-4.208, -5.049, 19.292], [-6.725, -1.285, 19.331], [-6.466, -5.025, 19.252], [-1.453, -1.288, 19.238], [-5.896, -7.168, 19.931], [-8.373, -3.405, 19.965]]}, "structure_relaxed_in_r2scan": {"lattice_angstrom": [[-7.553, 0.0, 0.0], [-2.518, -7.553, 0.0], [1.187, 1.921, 34.234]], "species": ["Si", "Si", "Si", "Si", "Co", "Co", "Co", "Co", "Co", "Co", "Co", "Si", "Si", "Si", "Si", "Si", "Si", "C", "C", "C", "C", "C", "C", "C", "C", "C", "C", "C", "C", "C", "C", "C", "C", "C", "C", "C", "C", "C", "C", "C", "C", "C", "C", "C", "C", "C", "C", "C", "C", "C", "C", "C", "C", "C", "C", "C", "C", "C", "C", "C", "C", "C", "C", "C", "C", "C", "C", "C", "C", "C", "C", "C", "C", "C", "C", "C", "C", "C", "C", "C", "C", "C", "C", "C", "C", "C", "C", "C", "C", "C", "C", "C", "C", "C", "C", "C", "C", "C", "C", "C", "C", "C", "C", "C", "C", "C", "C", "C", "C", "C", "C", "C", "C", "C", "C", "C", "C", "C", "C", "C", "C", "C", "C", "C", "C", "C", "C", "C", "C", "C", "C", "C", "C", "C", "C", "C", "C", "C", "C", "C", "C", "C", "C", "C", "C", "C", "C", "C", "C", "C", "C", "C", "C", "C", "C", "C", "C", "C", "C", "C", "C", "C", "C", "C", "C", "C", "C", "C", "C", "C", "C", "C", "C", "C", "C", "C", "C", "C", "C", "C", "C", "C", "C", "C", "C", "C", "C", "C", "C", "C", "C", "C", "C", "C", "C", "C", "C", "C", "C", "C", "C", "C", "C", "C", "C", "C", "C", "C", "C", "C", "C", "C", "C", "C", "C", "Si", "Si", "Co", "Co", "Si", "Si", "Si", "Si", "Si", "Co", "Co", "Si", "Co", "Co", "Co", "Co", "Si", "Si", "Co", "Co", "Si", "Si", "Si", "Si", "Si", "Si", "Co", "Co", "Co", "Co", "Co", "Co", "Si", "Si", "Co", "Co", "Si", "Si", "Si", "Si", "Si", "Si", "Co", "Co", "Co", "Co", "Co", "Co", "Si", "Si", "Co", "Co", "Si", "Si"], "cartesian_positions_angstrom": [[-4.521, -4.63, -13.894], [-7.086, -0.918, -13.805], [-2.127, -1.474, -13.503], [-7.105, -5.203, -13.287], [-6.284, -3.039, -13.143], [-3.76, -6.972, -13.14], [-6.297, -7.334, -12.875], [-1.278, -3.474, -12.863], [-8.771, -6.725, -12.806], [-3.765, -2.882, -12.802], [-5.163, -5.059, -11.8], [-4.974, -7.327, -11.152], [-7.539, -2.902, -11.136], [-5.084, -2.738, -11.126], [-2.52, -7.145, -11.11], [-2.491, -2.905, -11.04], [-7.557, -7.206, -11.042], [-7.556, -1.253, -9.939], [-2.496, -1.282, -9.904], [-5.056, -1.245, -9.892], [-5.032, -5.865, -9.72], [-5.055, -4.201, -9.716], [-7.548, -4.202, -9.705], [-2.525, -5.86, -9.695], [-7.549, -5.876, -9.694], [-2.522, -4.211, -9.688], [-6.307, -1.253, -9.012], [-1.248, -1.264, -9.018], [-3.777, -1.262, -9.018], [-6.293, -6.185, -8.873], [-3.777, -6.182, -8.869], [-6.303, -3.886, -8.868], [-3.782, -3.884, -8.873], [-8.811, -3.889, -8.859], [-8.813, -6.185, -8.853], [-3.777, -2.54, -8.081], [-1.255, -2.541, -8.079], [-3.778, -7.535, -8.084], [-8.817, -7.532, -8.072], [-6.29, -7.532, -8.085], [-6.297, -2.537, -8.079], [-6.291, -5.034, -7.884], [-3.79, -5.035, -7.883], [-8.812, -5.034, -7.878], [-2.516, -2.52, -7.168], [-5.036, -2.521, -7.169], [-2.518, 0.008, -7.17], [-7.554, -2.526, -7.169], [-2.523, -7.547, -7.167], [-7.551, -7.549, -7.169], [-2.524, -5.032, -7.039], [-7.551, -5.039, -7.038], [-5.041, -5.036, -7.038], [-2.518, -1.255, -6.272], [-7.552, -1.261, -6.273], [-5.036, -1.258, -6.272], [-5.038, -6.31, -6.208], [-2.521, -3.758, -6.212], [-2.518, -6.31, -6.212], [-7.551, -3.762, -6.212], [-7.553, -6.312, -6.212], [-5.039, -3.761, -6.213], [-1.257, -1.259, -5.366], [-3.777, -1.258, -5.366], [-6.295, -1.258, -5.364], [-1.259, -3.758, -5.333], [-8.812, -6.309, -5.329], [-6.297, -6.314, -5.329], [-3.781, -3.757, -5.331], [-3.777, -6.311, -5.33], [-6.295, -3.761, -5.329], [-1.259, -0.007, -4.452], [-3.776, -2.509, -4.452], [-1.259, -2.511, -4.452], [-8.812, -5.032, -4.45], [-8.812, -7.559, -4.452], [-3.777, -5.034, -4.45], [-6.294, -2.511, -4.452], [-3.776, -0.008, -4.45], [-6.294, -5.037, -4.449], [-2.518, -5.036, -3.561], [-2.518, -2.518, -3.561], [-7.553, -5.036, -3.561], [-7.553, -2.518, -3.561], [-7.553, 0.0, -3.561], [-5.036, -5.036, -3.561], [-5.036, -2.518, -3.561], [-5.036, 0.0, -3.561], [-2.518, 0.0, -3.561], [-2.518, -3.777, -2.67], [-2.518, -1.259, -2.67], [-7.553, -3.777, -2.67], [-7.553, -1.259, -2.67], [-2.518, -6.294, -2.67], [-5.036, -3.777, -2.67], [-5.036, -1.259, -2.67], [-7.553, -6.294, -2.67], [-5.036, -6.294, -2.67], [-8.812, -6.294, -1.78], [-1.259, -3.777, -1.78], [-6.294, -6.294, -1.78], [-6.294, -3.777, -1.78], [-6.294, -1.259, -1.78], [-3.777, -6.294, -1.78], [-3.777, -3.777, -1.78], [-3.777, -1.259, -1.78], [-1.259, -1.259, -1.78], [-8.812, -5.036, -0.89], [-1.259, -2.518, -0.89], [-6.294, -5.036, -0.89], [-6.294, -2.518, -0.89], [-6.294, 0.0, -0.89], [-3.777, -5.036, -0.89], [-3.777, -2.518, -0.89], [-3.777, 0.0, -0.89], [-1.259, 0.0, -0.89], [-7.553, -7.553, 0.0], [-7.553, -5.036, 0.0], [-5.036, -7.553, 0.0], [-5.036, -5.036, 0.0], [-5.036, -2.518, 0.0], [-2.518, -7.553, 0.0], [-2.518, -5.036, 0.0], [-2.518, -2.518, 0.0], [-7.553, -2.518, 0.0], [-7.553, -6.294, 0.89], [-7.553, -3.777, 0.89], [-5.036, -6.294, 0.89], [-5.036, -3.777, 0.89], [-5.036, -1.259, 0.89], [-2.518, -6.294, 0.89], [-2.518, -3.777, 0.89], [-2.518, -1.259, 0.89], [-7.553, -1.259, 0.89], [-3.777, -1.259, 1.78], [-6.294, -6.294, 1.78], [-1.259, -1.259, 1.78], [-3.777, -6.294, 1.78], [-3.777, -3.777, 1.78], [-6.294, -1.259, 1.78], [-8.812, -6.294, 1.78], [-8.812, -3.777, 1.78], [-6.294, -3.777, 1.78], [-6.294, -7.553, 2.67], [-6.294, -5.036, 2.67], [-3.777, -7.553, 2.67], [-3.777, -5.036, 2.67], [-3.777, -2.518, 2.67], [-8.812, -7.553, 2.67], [-8.812, -5.036, 2.67], [-1.259, -2.518, 2.67], [-6.294, -2.518, 2.67], [-2.518, -2.518, 3.561], [-2.518, 0.0, 3.561], [-7.553, -2.518, 3.561], [-2.518, -7.553, 3.561], [-2.518, -5.036, 3.561], [-5.036, -2.518, 3.561], [-7.553, -7.553, 3.561], [-7.553, -5.036, 3.561], [-5.036, -5.036, 3.561], [-5.033, -3.759, 4.437], [-7.548, -3.762, 4.44], [-7.554, -6.311, 4.44], [-2.518, -3.76, 4.442], [-2.514, -6.309, 4.438], [-5.032, -6.31, 4.437], [-7.554, -1.259, 4.474], [-2.515, -1.262, 4.475], [-5.038, -1.258, 4.475], [-1.255, -3.757, 5.32], [-6.288, -3.758, 5.322], [-3.778, -3.761, 5.323], [-8.812, -6.309, 5.323], [-6.289, -6.308, 5.318], [-3.776, -6.306, 5.318], [-6.301, -1.26, 5.382], [-1.254, -1.258, 5.388], [-3.775, -1.258, 5.38], [-8.804, -5.029, 6.142], [-6.285, -5.033, 6.144], [-3.772, -5.038, 6.146], [-6.291, -2.523, 6.281], [-3.778, -2.52, 6.28], [-8.814, -7.552, 6.275], [-1.25, -2.52, 6.286], [-6.288, -7.546, 6.271], [-1.255, 0.007, 6.278], [-2.512, -5.039, 6.972], [-5.03, -5.035, 6.993], [-7.539, -5.028, 6.982], [-7.549, -7.529, 7.159], [-2.511, -2.534, 7.186], [-5.05, -2.534, 7.193], [-5.02, -7.536, 7.201], [-2.532, -7.53, 7.195], [-7.536, -2.548, 7.211], [-2.511, -3.875, 7.929], [-7.566, -6.194, 7.923], [-2.511, -6.19, 7.979], [-5.046, -3.881, 7.982], [-5.022, -6.205, 7.988], [-7.538, -3.894, 8.016], [-5.034, -1.244, 8.1], [-2.519, -1.249, 8.168], [-7.548, -1.272, 8.159], [-3.767, -4.137, 8.731], [-6.307, -5.901, 8.742], [-3.753, -5.806, 8.791], [-8.818, -4.237, 8.768], [-8.802, -5.875, 8.774], [-6.277, -4.312, 8.858], [-6.272, -1.153, 8.95], [-3.804, -1.24, 9.013], [-1.256, -1.354, 9.063], [-6.554, -7.206, 10.104], [-1.535, -2.988, 10.138], [-3.855, -3.0, 10.376], [-8.873, -7.007, 10.357], [-3.657, -5.34, 10.637], [-5.969, -1.68, 10.7], [-5.902, -4.133, 10.798], [-0.834, -0.562, 10.885], [-8.333, -5.251, 11.711], [-5.07, -6.811, 11.764], [-7.584, -2.983, 11.784], [-3.271, -1.457, 11.832], [-2.549, -3.706, 12.382], [-7.577, -7.46, 12.389], [-2.576, -6.453, 12.508], [-5.048, -2.696, 12.629], [-6.761, -1.193, 13.176], [-4.261, -4.979, 13.193], [-6.512, -5.007, 13.182], [-1.459, -1.236, 13.237], [-8.357, -3.473, 13.834], [-5.839, -7.22, 13.842], [-8.343, -6.27, 14.153], [-3.289, -2.518, 14.191], [-3.321, -7.126, 14.706], [-5.844, -3.355, 14.725], [-2.558, -4.89, 14.738], [-5.074, -1.1, 14.757], [-5.107, -5.54, 15.382], [-7.621, -1.764, 15.389], [-7.582, -4.631, 15.627], [-2.541, -0.848, 15.625], [-6.769, -6.903, 16.269], [-1.723, -3.132, 16.278], [-9.048, -6.895, 16.261], [-4.003, -3.128, 16.293], [-5.839, -1.574, 16.844], [-3.32, -5.359, 16.832], [-5.826, -4.371, 17.206], [-0.796, -0.607, 17.203], [-8.327, -5.257, 17.827], [-3.31, -1.474, 17.814], [-7.596, -2.99, 17.798], [-5.094, -6.771, 17.802], [-2.559, -3.7, 18.464], [-7.621, -7.458, 18.442], [-5.061, -2.697, 18.704], [-2.546, -6.496, 18.662], [-4.231, -5.008, 19.27], [-6.756, -1.252, 19.298], [-6.478, -4.982, 19.261], [-1.481, -1.271, 19.247], [-5.962, -7.121, 19.97], [-8.386, -3.364, 19.99]]}}], "notes_on_the_results": {"notes": ["at hole barriers under 0.59 eV the Fermi level is inside r²SCAN's own valence band, whose holes may hold the barrier up", "the search could add or remove atoms at the chemical potentials given, as if from a reservoir, and the interface energy includes what that gained; had the two crystals been their only source, with pure elements left over, the same cells would give 4.43 J/m², or less if those elements reacted in turn"]}, "run_times": ["structure search with the learned potential PET-MAD (269 atoms): 1,236 s on 16 vCPUs (Intel Xeon).", "r²SCAN relaxation in our DFT code (269 atoms): 485 s on 16 vCPUs (AMD EPYC).", "r²SCAN single point in our DFT code (269 atoms): 1,664 s on 16 vCPUs (AMD EPYC)."]}